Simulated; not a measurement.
{"formula": "C16H18AuCl2NO2", "space_group": "P-1", "property": "Mössbauer parameters", "of": {"nucleus": "197Au"}, "method": {"name": "r²SCAN+rVV10", "program": "dft", "known_error": "Those of linear gold(I) were 11 to 38% too small, and those of square-planar gold(III) up to 1.9 mm/s off, most of all where the measured one is near zero."}, "notes": ["Spin–orbit coupling is left out, which can move the gradients at and beside Au. In our tests it moved some heavy elements' by next to nothing, and Bi's in Bi₂Se₃ by over half.", "The line was fitted to shifts from −1.47 to +2.45 mm/s, so one outside that range may be further off.", "The remaining notes are on the crystal's structure and ground state.", "In a crystal of molecules, the gap in r²SCAN+rVV10 was typically 35 to 45% narrower than by G₀W₀ in our tests."], "values": {"sites": {"Au": {"isomer_shift_mm_per_s": null, "quadrupole_splitting_mm_per_s": 4.43, "Vzz_1e21_V_per_m2": 40.7, "asymmetry": 0.4, "Vzz_axis": "at 89° to its shortest bond (to C)"}}}, "structure": {"cell": {"a": 6.956, "b": 10.703, "c": 12.213, "alpha": 108.48, "beta": 100.34, "gamma": 102.85}, "sites": [["N", "2i", 0.1462, 0.3645, 0.4249], ["H", "2i", 0.0019, 0.8228, 0.7115], ["H", "2i", 0.0343, 0.1958, 0.6494], ["H", "2i", 0.0556, 0.8983, 0.0351], ["H", "2i", 0.0865, 0.9433, 0.5729], ["H", "2i", 0.183, 0.9666, 0.2874], ["H", "2i", 0.218, 0.4441, 0.7209], ["H", "2i", 0.2302, 0.8205, 0.0936], ["H", "2i", 0.2317, 0.5448, 0.1302], ["H", "2i", 0.224, 0.6875, 0.2525], ["H", "2i", 0.2922, 0.9079, -0.0017], ["H", "2i", 0.2974, 0.2416, 0.0338], ["H", "2i", 0.3111, 0.9796, 0.4318], ["H", "2i", 0.3827, 0.6479, 0.766], ["H", "2i", 0.4121, 0.923, 0.3082], ["H", "2i", 0.4183, 0.1133, 0.1913], ["H", "2i", 0.4603, 0.6485, 0.2478], ["H", "2i", 0.4889, 0.8, 0.4332], ["H", "2i", 0.479, 0.697, 0.0131], ["Au", "2i", 0.223, 0.4795, 0.3173], ["C", "2i", 0.0015, 0.8346, 0.5373], ["C", "2i", 0.0428, 0.2308, 0.3849], ["C", "2i", 0.065, 0.2427, 0.5852], ["C", "2i", 0.0758, 0.7091, 0.9079], ["C", "2i", 0.1664, 0.8424, 0.016], ["C", "2i", 0.1703, 0.3819, 0.6261], ["C", "2i", 0.2107, 0.4421, 0.5437], ["C", "2i", 0.2943, 0.6051, 0.2258], ["C", "2i", 0.3224, 0.5863, 0.5739], ["C", "2i", 0.3333, 0.995, 0.3503], ["C", "2i", 0.3554, 0.2574, 0.9607], ["C", "2i", 0.3505, 0.6301, 0.4789], ["C", "2i", 0.4059, 0.6801, 0.6925], ["C", "2i", 0.4536, 0.1407, 0.3768], ["C", "2i", 0.4625, 0.7653, 0.505], ["C", "2i", 0.484, 0.185, 0.2835], ["O", "2i", 0.0999, 0.3033, 0.1588], ["O", "2i", 0.1705, 0.6234, 0.8867], ["Cl", "2i", 0.2371, 0.3685, 0.9139], ["Cl", "2i", 0.2926, 0.0913, 0.8429]], "relaxed_in": "r²SCAN+rVV10", "starting_structure": "a measured one from the Crystallography Open Database"}, "ground_state": {"method": "r²SCAN+rVV10", "program": "dft", "energy_above_hull_meV_per_atom": 226, "magnetic_order": "none"}, "notes_on_the_results": {"notes": ["The parameters are for atoms at rest. Velocities are for the γ ray of 77.3 keV. The splitting has the sign of eQVzz, for the ground level's tabulated quadrupole moment Q of +547 mb (Stone, IAEA, INDC(NDS)-0833, 2021).", "At Au the isomer shift comes out as +4.07 mm/s.", "By Löwdin's projections in the DFT code, Au's d orbitals hold 9.19 electrons, and dxy + dx²−y² − (dxz + dyz)/2 − dz² is −0.52, with z along the axis of Vzz. These counts move charge from anions to cations, so they compare only between sites with like neighbours, and to about 0.03 electron. A positive imbalance makes Vzz more positive, but uneven p orbitals, which aren't counted, often outweigh it.", "The isomer shift is against a source in Pt, from the density at the nucleus by a straight line that is fitted to the measured shifts of 12 sites. It misses those by nearly a fifth of their range, so the shift isn't given as a value.", "The remaining notes are on the crystal's structure and ground state.", "Its volume ends 5% smaller than in the measured structure from which it began. The calculation leaves out thermal and zero-point expansion."]}, "run_times": {"this_property": ["r²SCAN+rVV10 single point with electric field gradients (80 atoms, 60 k-points): 85 s on 4 vCPUs (Intel Xeon).", "r²SCAN+rVV10 single point (80 atoms, 60 k-points): 1.7 min on 16 vCPUs (Intel Xeon).", "Together these used 33 vCPU-minutes."]}}